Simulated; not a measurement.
{"formula": "Rb3LiCo2F9", "space_group": "P-1", "property": "refractive index and optical absorption", "method": {"name": "r²SCAN+U by independent particles, moved to HSE06's gap, without excitons, local fields, phonons or spin–orbit coupling", "program": "dft", "known_error": "Our tests don't cover a spectrum that fails its checks."}, "notes": ["HSE06 can hold up moments and open a false gap in a compound that is really a metal, as many with one d electron or a mixed valence are.", "The remaining notes are on the crystal's structure and ground state.", "The crystal's structure is within 0.1 Å of space group C2/m.", "In our tests on five chlorides and bromides, the gap in r²SCAN with a U was up to 1.5 eV too narrow. We have tested no fluoride, whose gap may be several eV too narrow.", "r²SCAN+U can choose the wrong magnetic order, or give one to a crystal that really has none.", "With a U, an order of the d orbitals can distort a crystal far more than it really does."], "caution": "Some of these results are doubtful; see the notes after them.", "values": {"refractive_index_at_589_nm": null, "onset_of_direct_absorption_at_1_per_μm_eV": null}, "structure": {"cell": {"a": 5.778, "b": 5.78, "c": 7.076, "alpha": 89.41, "beta": 89.84, "gamma": 60.16}, "sites": [["Rb", "1a", 0, 0, 0], ["Rb", "2i", 0.3335, 0.3317, 0.6559], ["Li", "1b", 0, 0, 0.5], ["Co", "2i", 0.3337, 0.3346, 0.1684], ["F", "1c", 0, 0.5, 0], ["F", "1d", 0.5, 0, 0], ["F", "1e", 0.5, 0.5, 0], ["F", "2i", 0.1721, 0.1736, 0.3209], ["F", "2i", 0.1723, 0.6574, 0.3225], ["F", "2i", 0.3438, 0.8269, 0.6786]], "relaxed_in": "r²SCAN+U (U = 2.3 eV on Co)", "starting_structure": "a calculated one from the Alexandria database"}, "ground_state": {"method": "r²SCAN+U", "program": "dft", "energy_above_hull_meV_per_atom": 30, "magnetic_order": "antiferromagnetic"}, "notes_on_the_results": {"notes": ["The unshifted direct gap is under 0.15 eV. The dipoles grow as one over that gap, and a shift doesn't shrink them, so the absorption near the edge can be far too high. So none of the figures in these notes is given as a value.", "Optical spectrum by independent particles, in the DFT code with r²SCAN+U, without excitons, local fields, phonons or spin–orbit coupling. Every transition is moved up by 0.24 eV, which makes the least direct gap 0.32 eV, as in HSE06. That is also its band gap.", "The transition across r²SCAN+U's least direct gap is weak: its Kane energy 2|p|²/m is 0.02 eV, as a mean over polarisations. No transition at that point up to 3.0 eV higher has a mean Kane energy of 1 eV. But absorption is strong just above that gap, from transitions at other k-points, so this one doesn't describe the edge, which is given no Kane energy.", "Averaged over polarisations, absorption reaches 1 per μm (10⁴ cm⁻¹) at 0.32 eV, which is at the band gap of 0.32 eV, and 10 per μm at 0.32 eV. At 589 nm (2.10 eV) it is 2.4 per μm.", "Some polarisation reaches 1 per μm at 0.32 eV, and at 0.44 eV all of them do, a spread of 0.12 eV. The first polarisation lies at 44° from c and the last at 39° from c, 81° apart.", "Up to 7 eV, the mean ε₂, smoothed by 0.1 eV, has peaks of 0.25 at 2.1 eV, 0.42 at 2.9 eV, 0.23 at 4.3 eV and 1.0 at 5.6 eV.", "With the ions held, the mean permittivity is 13.30 in the static limit, for a long-wave index of 3.65 and a birefringence of 4.140. At 589 nm the mean refractive index is 1.49 (1.30 at 40° from c, 1.53 at 37° from b and 1.63 at 39° from a), with a birefringence of 0.338. That photon's energy lies above the direct gap, so the index there is the real part of a complex one, and can change fast with the wavelength. The mean index rises by 0.1168 from 656 to 486 nm, for an Abbe number of 4.2, which doesn't count, since the crystal absorbs at or near those wavelengths.", "Sunlight (AM1.5G) offers 68.7 mA/cm² above the band gap of 0.32 eV, of which a film 500 nm thick on a mirror, with no reflection at its front, absorbs 31.6. With only the radiative loss of a perfect absorber with that gap, the film's efficiency would be 2.3%.", "The shift exceeds the gap that it corrects, so the strength of the absorption near the edge is uncertain. In a magnet one shift for all transitions is crude, and those within an ion's own shell, which colour many such crystals, are missing.", "The remaining notes are on the crystal's structure and ground state.", "The crystal's relaxation began in space group P-3m1 with 15 atoms in the primitive cell, and didn't keep that symmetry."]}, "run_times": {"this_property": ["HSE06 single point with band energies, 3 runs (30 atoms, 18 k-points, bands at 7 k-points, spin-polarised): 3.0 to 3.3 min each on 16 vCPUs (Intel Xeon), summing to 9.4 min.", "PBEsol+U single point, 2 runs (30 atoms, 8 k-points, spin-polarised): 16 to 27 s each on 4 vCPUs (Intel Xeon).", "PBEsol+U search for the lowest filling of the orbitals (30 atoms, 8 k-points, spin-polarised, light settings): 2.8 min on 4 vCPUs (Intel Xeon).", "r²SCAN+U single point with independent-particle optics (30 atoms, 240 k-points, 120-point k-mesh for the optics, 236 bands, k·p interpolation between the k-points, spin-polarised): 2.4 min on 16 vCPUs (AMD EPYC).", "r²SCAN+U single point with independent-particle optics (30 atoms, 240 k-points, 1 k-point for the optics, 55 empty bands, spin-polarised): 8.0 min on 16 vCPUs (Intel Xeon).", "Together these used 5.5 vCPU-hours."]}}